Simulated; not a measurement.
{"formula": "NaF", "space_group": "Fm-3m", "property": "the optical frequencies, with the atoms that move in each", "method": {"name": "lattice dynamics at Γ, starting from the crystal as relaxed in vdW-DF-cx", "program": "VASP 6.6.1", "run_in": "vdW-DF-cx", "as_run": ["VASP calculated the vibrations at Γ from displacements in vdW-DF-cx, for the relaxed crystal."], "in_general": "The harmonic frequencies at the zone centre of the primitive cell are calculated in the ground state's own method and magnetic order, for a metal or an insulator. They leave out the longitudinal shift, anharmonicity and the rest of the zone, so they can't show that a crystal is stable. Against 15 or more crystals' measurements, r²SCAN's and HSE06's highest frequency was typically 2 or 3% off, more if soft. Our DFT code gives the force constants, or VASP the forces on displaced atoms, from which our own scripts take them. The scripts impose the crystal's symmetry and the acoustic sum rule, and find the modes."}, "notes": ["VASP calculated the vibrations at Γ from displacements in vdW-DF-cx, for the relaxed crystal."], "structure": {"cell": {"a": 4.688}, "sites": [["Na", "4a", 0, 0, 0], ["F", "4b", 0.5, 0.5, 0.5]], "relaxed_in": "vdW-DF-cx", "starting_structure": "a measured one from the Crystallography Open Database"}, "values": {"lowest_optical_vibration_at_Γ_in_cm⁻¹": 238, "highest_vibration_at_Γ_without_the_longitudinal_shift_in_cm⁻¹": 238}, "notes_on_the_results": {"notes": ["Optical vibrations at Γ in cm⁻¹: 238 (×3). Its kinetic energy is 55% F and 45% Na. In a polar crystal these are the transverse frequencies.", "Each element's frequency in cm⁻¹, if one of its atoms moved in every primitive cell, all in step, with the other atoms held, as a root mean square over sites and directions: Na 160 and F 176. That leaves out the forces between an atom and its own copies, the nearest 3.3 Å away, so an atom that moved alone could be far faster. The root mean square of all the frequencies at Γ, with the three acoustic ones as zero, is 168 cm⁻¹."]}, "run_times": {"this_calculation": ["VASP, vdW-DF-cx forces in one displaced cell for Γ phonons, 2 runs (2 atoms, 7×7×7 k-mesh): 16 to 18 s each on 16 vCPUs (AMD EPYC)."]}}